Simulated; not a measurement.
{"formula": "TlBi2", "space_group": "P6/mmm", "property": "phonon-limited electrical resistivity", "method": {"name": "An attempt at harmonic phonons and their coupling to the electrons by linear response in r²SCAN, without spin–orbit coupling", "program": "dft", "known_error": "In our tests, several metals that have been made had an imaginary phonon in PBEsol, and of the 48 that didn't, three had one in r²SCAN."}, "notes": ["The second relaxation and the linear response have no dispersion forces."], "values": {"resistivity_300K_microohm_cm": null}, "structure": {"cell": {"a": 5.666, "c": 3.369}, "sites": [["Tl", "1a", 0, 0, 0], ["Bi", "2d", "1/3", "2/3", 0.5]], "relaxed_in": "r²SCAN+rVV10", "starting_structure": "a calculated one from the Materials Project"}, "ground_state": {"method": "r²SCAN+rVV10", "program": "dft", "energy_above_hull_meV_per_atom": 18, "magnetic_order": "none"}, "notes_on_the_results": {"notes": ["No value is given. In r²SCAN it has an imaginary harmonic phonon, of 2.3i meV at q = (0.5, 0, 0.5) in the reciprocal axes of the cell that is given. The crystal may distort, or be held by its atoms' own motion, or the functional may be wrong. A mode this small can also come from too few k-points. In that phonon, Bi has 76% of the atoms' mean square displacement and Tl 24%. That displacement is 76% along c and 24% in the plane of a and b. Of the mean square motion between Bi and its nearest neighbours (Bi), 67% is along the bonds and the rest across them. The interpolated phonons have a larger imaginary one, of 4.7i meV, which may be a real instability or the interpolation's fault. For the linear response, the crystal was first relaxed again in r²SCAN, where its volume is 2.4% larger. Spin–orbit coupling is left out, which may matter with Tl and Bi."]}, "run_times": {"this_property": ["r²SCAN single point (3 atoms, 112 k-points): 3 s on 4 vCPUs (Intel Xeon 6975P-C).", "r²SCAN relaxation, 2 runs (3 atoms): 10 s (2,736 k-points, 4 steps) and 11 s (539 k-points, 5 steps) on 4 vCPUs.", "r²SCAN DFPT electron–phonon coupling with its ground state, Boltzmann resistivity and Eliashberg equations, completed despite an imaginary phonon (3 atoms, 432 k-points, 16-point q-mesh, 5,488-point fine k- and q-mesh): 4.1 min on 16 vCPUs (AMD EPYC).", "Together these used 67 vCPU-minutes."]}}